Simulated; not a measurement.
{"formula": "La4YN5", "space_group": "I4", "property": "second-order optical susceptibility", "method": {"name": "r²SCAN perturbation theory to third order, for the electrons at low frequency with the ions held", "program": "The DFT code, with our own scripts for the figures over directions", "known_error": "The error of these figures isn't known, since our tests against measurement counted no such run."}, "notes": ["The response has local fields but no excitons, and keeps r²SCAN's own gap, which is about 0.7 eV on its k-mesh, though a mesh can miss the band edges."], "caution": "Some of these results are doubtful; see the notes after them.", "structure": {"cell": {"a": 8.135, "c": 5.432}, "sites": [["La", "8c", 0.1026, 0.2982, 0], ["Y", "2a", 0, 0, 0.4945], ["N", "2a", 0, 0, 0.0728], ["N", "8c", 0.0954, 0.2893, 0.5419]], "relaxed_in": "r²SCAN", "starting_structure": "a calculated one from the Alexandria database"}, "values": {"powder_d_pm_per_V": null, "largest_d_with_pump_and_harmonic_polarised_alike_pm_per_V": null}, "ground_state": {"method": "r²SCAN", "program": "dft", "energy_above_hull_meV_per_atom": 31, "magnetic_order": "none"}, "notes_on_the_results": {"notes": ["This run failed a check, so its figures are only in these notes, as calculated, and aren't given as values. In r²SCAN the least direct gap is only 0.55 eV, under our limit of 0.7 eV, below which a response of third order depends strongly on the gap, and may not be converged.", "d = χ⁽²⁾/2 in pm/V, with x, y and z along a, b and c: d₃₁ = +28.9, d₃₃ = −10.7, and symmetry gives the rest.", "Kurtz and Perry's root mean square over orientations, as for a powder, is 27.3 pm/V. With the pump and its harmonic polarised alike, d reaches 31.5 pm/V, at θ = 56° from z, at any φ.", "The electrons' refractive index at low frequency is 3.168 for light polarised across c and 2.764 along it. Miller's ratio, the powder's d over the cube of the mean susceptibility of 8.24, is 0.049 pm/V. The run bounds its own numerical error at 0.28 pm/V in an entry of d.", "A polar vibration, at 24 cm⁻¹, is too near zero to tell whether the crystal would distort.", "The remaining notes are on the crystal's structure and ground state.", "At its size, the gap in r²SCAN is typically 20 to 40% too narrow, by our tests, and can be under half the real one."]}, "run_times": {"this_property": ["r²SCAN DFPT Raman tensors and χ⁽²⁾ with their ground state (10 atoms, 5×5×5 k-mesh, 8×8×8 k-mesh for the density and further k-points of its own for the field's response): 3.6 min on 16 vCPUs (AMD EPYC)."]}}